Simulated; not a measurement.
{"formula": "TaNb5C6", "space_group": "C2/m", "property": "plasma frequency and Fermi velocity", "method": {"name": "r²SCAN", "program": "The DFT code and BoltzTraP2 26.3.1", "known_error": "In our tests on 28 metals, its plasma frequencies missed the measured ones by 13% in the median and were mostly too high, most of all in the magnets Fe and FeSn, at 1.7 and 2.6 times the measured."}, "notes": ["BoltzTraP2 interpolated the bands from 11034 irreducible k-points. The sums over the Fermi surface are at 300 K, without spin–orbit coupling. The plasma frequency is Drude's, unscreened. All electrons are taken to have one mean free path λ, which isn't calculated. Correlations that make electrons heavier are left out."], "structure": {"cell": {"a": 5.484, "b": 9.503, "c": 5.486, "beta": 109.48}, "sites": [["Ta", "2a", 0, 0, 0], ["Nb", "2d", 0, 0.5, 0.5], ["Nb", "4g", 0, 0.3326, 0], ["Nb", "4h", 0, 0.1679, 0.5], ["C", "4i", 0.2482, 0, 0.7517], ["C", "8j", 0.2483, 0.1652, 0.2486]], "relaxed_in": "r²SCAN", "starting_structure": "a calculated one from the Alexandria database"}, "values": {"plasma_frequency_eV": 6.76, "rms_fermi_velocity_1e5_m_per_s": 7.78, "resistivity_times_mean_free_path_1e-16_ohm_m2": 8.63, "lowest_plasma_frequency_eV": 6.55, "highest_plasma_frequency_eV": 6.93, "resistivity_times_mean_free_path_along_best_axis_1e-16_ohm_m2": 8.22, "resistivity_times_mean_free_path_along_worst_axis_1e-16_ohm_m2": 9.15}, "ground_state": {"method": "r²SCAN", "program": "dft", "energy_above_hull_meV_per_atom": 9, "magnetic_order": "none"}, "notes_on_the_results": {"notes": ["The plasma frequency is 6.93 eV at 9° from [10−1], 6.80 along b and 6.55 at 9° from [101], with a root mean square of 6.76. On their own k-mesh, these sums have 0.32 states per eV and atom at the Fermi level.", "The resistivity times λ is 8.22 × 10⁻¹⁶ Ω m² at 7° from [10−1], 8.58 along b and 9.15 at 7° from [101], with a harmonic mean of 8.63."]}, "run_times": {"this_property": ["r²SCAN single point with band energies, 17 runs (12 atoms, 7×7×7 k-mesh): from 9 s (bands at 320 k-points) to 28 s (bands at 1,576 k-points) on 16 vCPUs, summing to 5.8 min.", "BoltzTraP2, band interpolation and Boltzmann transport, 3 runs (12 atoms, 6 bands): from 8 s (165 irreducible k-points) to 16 s (1,241 irreducible k-points) on 4 vCPUs (AMD EPYC), summing to 32 s.", "BoltzTraP2, band interpolation and Boltzmann transport, 2 runs (12 atoms, 6 bands): 34 s (3,757 irreducible k-points) and 4.5 min (11,034 irreducible k-points) on 32 vCPUs (AMD EPYC).", "Together these used 4.2 vCPU-hours."]}}